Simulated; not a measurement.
{"formula": "SnGeSiO6", "space_group": "P312", "property": "effective masses", "method": {"name": "r²SCAN without spin–orbit coupling or phonons, as the bare bands' conductivity masses, averaged over each edge's carriers at 300 K", "program": "The DFT code and BoltzTraP2 26.3.1", "known_error": "We have no test on bands as narrow as its holes', whose masses depend strongly on the functional, and whose real carriers often hop as small polarons, while in our tests the electrons' masses of 12 semiconductors were 8% off HSE06's."}, "notes": ["A carrier's mass is the harmonic mean over directions.", "The distance to the next band is the least at one k-point, among the states within 0.1 eV of the edge.", "Coordinates of k are in the reciprocal axes of the conventional cell.", "The remaining notes are on the crystal's structure and ground state.", "The gap in r²SCAN is typically 20 to 30% too narrow, by our tests."], "caution": "Some of these results are doubtful; see the notes after them.", "structure": {"cell": {"a": 4.762, "c": 4.398}, "sites": [["Sn", "1a", 0, 0, 0], ["Ge", "1d", "1/3", "2/3", 0.5], ["Si", "1f", "2/3", "1/3", 0.5], ["O", "6l", 0.3647, 0.0139, 0.7259]], "relaxed_in": "r²SCAN", "starting_structure": "a calculated one from the Alexandria database"}, "values": {"electron_mass_mₑ": 0.29, "electron_masses_by_direction_mₑ": {"in the ab plane": 0.3, "along c": 0.28}, "electron_density_of_states_mass_mₑ": 0.29, "effective_density_of_conduction_states_at_300_K_per_cm3": 3.9e+18, "conduction_bottom_at": "Γ", "distance_to_the_next_conduction_band_eV": 4.74, "hole_mass_mₑ": 3.4, "hole_masses_by_direction_mₑ": {"in the ab plane": 13, "along c": 1.4}, "hole_density_of_states_mass_mₑ": 12, "effective_density_of_valence_states_at_300_K_per_cm3": 1e+21, "valence_top_at": "M", "distance_to_the_next_valence_band_eV": 0.09}, "ground_state": {"method": "r²SCAN", "program": "dft", "energy_above_hull_meV_per_atom": 63, "magnetic_order": "none"}, "notes_on_the_results": {"notes": ["HSE06 puts the valence top near k = (0.25, 0, 0), so the holes' masses may differ from these."]}, "run_times": {"this_property": ["r²SCAN single point with band energies, 2 runs (9 atoms, 150 k-points): 12 s (bands at 254 k-points) and 13 s (bands at 95 k-points) on 4 vCPUs (AMD EPYC).", "r²SCAN single point with band energies, 3 runs (9 atoms, 150 k-points): from 7 s to 9 s (both of those: bands at 320 k-points) on 16 vCPUs (AMD EPYC), summing to 24 s.", "BoltzTraP2, band interpolation and Boltzmann transport (9 atoms, 4 bands, 607 irreducible k-points): 8 s on 4 vCPUs (AMD EPYC).", "Together these used 8.6 vCPU-minutes."]}}